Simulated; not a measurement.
{"formula": "NaMg2TcN4", "space_group": "Pmn2_1", "property": "refractive index and optical absorption", "method": {"name": "r²SCAN by independent particles, moved to HSE06's gap, without excitons, local fields, phonons or spin–orbit coupling", "program": "dft", "known_error": "In our tests on 54 crystals with direct gaps over 1.2 eV, it missed the refractive index measured below the gap by 3% on average, while Abbe numbers were about a quarter too high, and absorption near the edge was often only half the measured."}, "notes": ["The onsets share the error of HSE06's gap. In our tests on 150 semiconductors to which it gave 1 to 4 eV, HSE06 missed the measured gap by 0.3 eV on average, and was up to about 1 eV too narrow in ionic ones.", "Coordinates of k are in the reciprocal axes of the conventional cell.", "The remaining notes are on the crystal's structure and ground state.", "The gap in r²SCAN is typically 20 to 30% too narrow, by our tests."], "values": {"refractive_index_at_long_wavelengths": 2.35, "electronic_permittivity": 5.54, "refractive_index_at_589_nm": 2.52, "refractive_index_at_589_nm_by_polarisation": {"along a": 2.51, "along b": 2.54, "along c": 2.52}, "birefringence_at_long_wavelengths": 0.033, "birefringence_at_589_nm": 0.038, "abbe_number": 9.3, "onset_of_direct_absorption_at_1_per_μm_eV": 3.09, "onset_above_band_gap_eV": 0.01, "onset_of_direct_absorption_at_10_per_μm_eV": 3.27, "direct_absorption_at_589_nm_per_μm": 0, "efficiency_of_an_ideal_solar_cell_0.5_μm_thick_by_direct_absorption_percent": 3.5}, "structure": {"cell": {"a": 7.127, "b": 5.668, "c": 5.356}, "sites": [["Na", "2a", 0, 0.1695, 0], ["Mg", "4b", 0.2454, 0.3241, 0.4852], ["Tc", "2a", 0, 0.8123, 0.4762], ["N", "2a", 0, 0.1275, 0.5431], ["N", "2a", 0, 0.771, 0.1436], ["N", "4b", 0.2049, 0.6717, 0.6011]], "relaxed_in": "r²SCAN", "starting_structure": "a calculated one from the Alexandria database"}, "ground_state": {"method": "r²SCAN", "program": "dft", "energy_above_hull_meV_per_atom": 0, "magnetic_order": "none"}, "notes_on_the_results": {"notes": ["Every transition is moved up by 0.73 eV, which makes the least direct gap 3.09 eV, as in HSE06. That is also its band gap, to within 0.02 eV.", "The transition across r²SCAN's least direct gap, at the zone-boundary point k = (0.5, 0.5, 0.5), is weak: its Kane energy 2|p|²/m is 0.48 eV, as a mean over polarisations (0.00 along a, 1.1 along b and 0.30 along c). Several states lie at each end, and the Kane energy is summed over those at one end. The first transition at that point whose mean Kane energy is 1 eV or more lies 0.79 eV higher.", "The polarisations' onsets lie close together: their spread, from where one reaches 1 per μm to where all do, is 0.04 eV.", "Up to 10 eV, the mean ε₂, smoothed by 0.1 eV, has peaks of 8.0 at 4.1 eV, 6.6 at 6.3 eV and 7.0 at 7.9 eV.", "Sunlight (AM1.5G) offers 1.5 mA/cm² above the band gap of 3.08 eV, of which a film 500 nm thick on a mirror, with no reflection at its front, absorbs 1.4. With only the radiative loss of a perfect absorber with that gap, a film's efficiency would be 3.5%."]}, "run_times": {"this_property": ["HSE06 single point with band energies (16 atoms, 54 k-points, bands at 7 k-points): 81 s on 16 vCPUs (Intel Xeon).", "r²SCAN single point with independent-particle optics (16 atoms, 72 k-points, 36-point k-mesh for the optics, 122 bands, k·p interpolation between the k-points): 78 s on 4 vCPUs (Intel Xeon).", "r²SCAN single point with independent-particle optics (16 atoms, 72 k-points, 1 k-point for the optics, 33 empty bands): 35 s on 4 vCPUs (Intel Xeon).", "Together these used 29 vCPU-minutes."]}}